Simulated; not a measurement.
{"formula": "CaCr(PO4)2", "space_group": "C2/m", "property": "band gap and magnetic moments under pressure", "method": {"name": "r²SCAN+U (U = 1 eV on Cr), from cells of slightly less and more volume with the shape and atoms relaxed, at 0 K", "program": "dft", "known_error": "In our tests of r²SCAN on nine mostly stiff crystals without moments, the gap's dE/d ln V was on average 1.0 eV from the measured one and its dE/dP 7 meV per GPa, though a soft crystal's error per GPa can be many times that, and those tests say nothing of a magnet's slopes."}, "notes": ["The remaining notes are on the crystal's structure and ground state.", "r²SCAN+U can choose the wrong magnetic order, or give one to a crystal that really has none."], "caution": "The crystal's structure or ground state is in some doubt; see the notes after the results.", "structure": {"cell": {"a": 7.754, "b": 5.186, "c": 6.99, "beta": 93.07}, "sites": [["Ca", "2a", 0, 0, 0], ["Cr", "2c", 0, 0, 0.5], ["P", "4i", 0.3665, 0, 0.7227], ["O", "4i", 0.2345, 0, 0.5476], ["O", "4i", 0.292, 0, 0.9164], ["O", "8j", 0.0221, 0.2539, 0.2971]], "relaxed_in": "r²SCAN+U (U = 1 eV on Cr)", "starting_structure": "a calculated one from the Alexandria database"}, "values": {"gap_slope_with_pressure_meV_per_GPa": 22.9, "gap_slope_with_log_volume_eV": -1.75, "least_direct_gap_slope_with_log_volume_eV": -1.78, "log_moment_slope_with_log_volume": 0.43, "hydrostatic_bulk_modulus_GPa": 76.1}, "ground_state": {"method": "r²SCAN+U", "program": "dft", "energy_above_hull_meV_per_atom": 13, "band_gap_eV": 0.27, "magnetic_order": "ferromagnetic", "kind_of_order_is_decided_in_this_method": false}, "notes_on_the_results": {"notes": ["With 1% less and more volume (steps of 0.01 in ln V), and the shape and atoms relaxed, in the same magnetic order, the pressure changes by +0.78 and −0.74 GPa, which is a bulk modulus of 76.1 GPa. Each 1% of volume changes a by 0.44%, b by 0.10% and c by 0.44%, and the angles too.", "The r²SCAN+U gap changes by +17 meV when squeezed and by −18 meV when stretched, so dE/d ln V is −1.75 eV and dE/dP is 22.9 meV per GPa.", "The least direct gap changes by +18 meV when squeezed and by −18 meV when stretched, so its dE/d ln V is −1.78 eV and its dE/dP is 23.3 meV per GPa.", "The integral of the spin density's size, which is 0.22 μB per atom, changes by −0.42% when squeezed and by +0.44% when stretched, so d ln m/d ln V is 0.43. The net moment doesn't change.", "The remaining notes are on the crystal's structure and ground state.", "The magnetic order is undecided, since the lowest states are too close to rank with confidence.", "The gap depends on the order: in r²SCAN+U and on the same k-points, another state, with opposed spins and no net moment, has a gap that is 0.29 eV wider.", "In our tests on oxides of tetravalent or pentavalent Cr, so narrow a gap in r²SCAN with a U was typically a quarter of HSE06's. So it may be several times too narrow, though the only one that we could set against measurement was too wide."]}, "run_times": {"this_property": ["r²SCAN+U relaxation in a fixed cell, 7 runs (12 atoms, 288 k-points, spin-polarised): from 15 s (1 step) to 68 s (6 steps) on 16 vCPUs (AMD EPYC), summing to 4.0 min.", "r²SCAN+U single point with band energies, 3 runs (12 atoms, 288 k-points, spin-polarised): from 22 s (bands at 246 k-points) to 33 s (bands at 238 k-points) on 16 vCPUs (AMD EPYC), summing to 77 s.", "Together these used 85 vCPU-minutes."]}}